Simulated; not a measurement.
{"material": "amorphous Ge₃₆S₅₀Se₁₄", "nominal_atomic_percent": {"Ge": 36.0, "S": 50.0, "Se": 14.0}, "how_its_cells_were_made": "A learned potential (a NEP) cooled 6 melts of about 100 atoms (starting temperature 1200 K) at 0.7 K/ps, under 0.3 GPa, and another, PET-MAD, annealed them. VASP, in r²SCAN+rVV10 without spin, then relaxed each glass's atoms and volume at 0 K. The melts were cooled under a load, which was chosen to bring six trial glasses near their measured densities. So fast a quench leaves more disorder than a real glass has, and the composition may really crystallise or unmix.", "cell": "Number 5 of 6. One cell's values scatter about the glass's.", "atoms_in_the_cell": {"Ge": 36, "S": 50, "Se": 14}, "structure": {"method": "A learned potential's quench, last relaxed in r²SCAN+rVV10 by our DFT code.", "cubic_cell_side_angstrom": 13.976, "positions_angstrom": {"Ge": [[8.51, 5.42, 13.45], [10.89, 4.1, 1.54], [4.06, 6.73, 5.87], [12.63, 2.84, 3.75], [5.36, 11.27, 3.91], [2.8, 0.34, 8.74], [12.9, 4.85, 6.59], [4.22, 7.14, 9.59], [10.37, 12.54, 9.06], [7.61, 6.54, 10.32], [10.49, 2.86, 8.13], [12.42, 10.16, 7.2], [3.94, 4.05, 3.7], [8.52, 0.55, 7.01], [5.97, 3.29, 1.12], [13.4, 3.46, 12.38], [1.87, 5.75, 11.87], [2.68, 3.64, 0.36], [4.87, 11.27, 11.9], [1.65, 12.74, 11.59], [11.61, 13.49, 2.49], [6.55, 5.06, 7.25], [12.86, 10.6, 3.71], [3.67, 12.23, 6.82], [12.82, 10.74, 10.69], [10.71, 0.13, 12.27], [6.68, 0.04, 11.89], [6.68, 2.0, 4.31], [13.72, 11.54, 0.31], [10.2, 2.26, 4.11], [7.08, 8.77, 12.9], [4.53, 9.94, 6.97], [6.2, 11.34, 1.06], [1.17, 3.49, 9.33], [9.56, 7.95, 2.2], [11.43, 7.55, 4.89]], "S": [[0.58, 11.15, 2.36], [4.73, 10.03, 2.12], [2.69, 5.85, 13.95], [2.47, 2.92, 2.47], [8.84, 4.96, 11.29], [4.82, 13.79, 7.95], [2.62, 5.59, 4.6], [8.06, 3.42, 0.37], [8.44, 12.47, 7.94], [11.64, 12.28, 0.58], [8.63, 13.8, 13.1], [2.31, 2.32, 7.83], [6.99, 12.38, 2.83], [1.39, 12.95, 13.79], [8.09, 2.42, 8.05], [13.01, 4.5, 2.37], [4.01, 5.67, 7.89], [10.72, 4.84, 6.76], [11.14, 11.94, 4.04], [13.62, 5.66, 12.08], [0.02, 10.2, 5.59], [13.39, 6.69, 5.43], [4.91, 9.19, 12.7], [3.62, 12.51, 4.58], [12.02, 12.3, 7.56], [2.99, 8.67, 6.0], [10.58, 11.01, 10.7], [5.05, 12.76, 13.64], [8.29, 8.53, 11.09], [5.53, 5.99, 10.97], [2.73, 0.61, 10.96], [2.76, 4.02, 10.81], [9.72, 6.47, 4.06], [4.59, 2.84, 13.42], [4.86, 2.84, 5.33], [5.45, 5.03, 2.39], [7.11, 0.09, 5.35], [13.38, 9.27, 9.05], [1.66, 12.7, 7.69], [10.5, 0.56, 9.89], [2.28, 7.58, 10.66], [13.75, 2.99, 5.67], [6.05, 1.38, 2.25], [13.66, 12.79, 10.56], [10.64, 9.04, 6.38], [6.56, 11.9, 10.7], [0.97, 2.42, 13.62], [7.93, 6.73, 8.19], [2.85, 11.02, 10.94], [8.34, 3.5, 4.36]], "Se": [[13.55, 0.75, 2.96], [13.43, 9.68, 12.76], [8.15, 10.51, 0.04], [10.72, 1.01, 6.16], [6.27, 6.63, 5.26], [12.15, 8.51, 2.76], [11.28, 2.93, 13.22], [6.49, 10.2, 5.66], [0.42, 5.48, 8.31], [5.27, 9.2, 9.09], [9.63, 0.75, 2.35], [10.57, 6.34, 0.35], [13.35, 2.31, 10.29], [6.82, 6.84, 0.27]]}}, "density": {"method": "The volume that VASP's r²SCAN+rVV10 gave after the learned potential's quench.", "known_error": "It was about 4% under the measured density in 32 chalcogenide glasses and films.", "g_per_cm3": 3.24}, "thermal_conductivity": {"method": "Calculated by the harmonic theory of Allen and Feldman, in r²SCAN+rVV10 without spin, by our plane-wave PAW DFT code. That relaxed the cell's atoms again at its volume, to 0.003 eV/Å, and found its force constants by perturbation theory, at 300 eV and Γ. They were interpolated to 4×4×4 wavevectors, with the long-ranged forces of the Born charges. A mode's diffusivity sums its couplings to the others by the heat flux, and we gave that sum's delta function a Gaussian's standard deviation of 0.55 meV, which is four spacings of the lower half of the modes. The modes have Bose–Einstein statistics, and the structure is frozen at every temperature. Anharmonicity, the long free paths of sound waves, any electrons' heat and a film's interfaces are left out.", "known_error": "It usually reads low, and it failed its check on changes. For about 35 chalcogenide glasses and films at room temperature, it gave a median of about 0.75 of the measured value, and 0.6 to 1.15 for eight in ten. Most bulk selenides read about 0.7, as did Ge₂Sb₂Te₅, the best-measured film, while one laboratory's films and two Te-rich glasses mostly read high. It followed the changes among bulk Ge–Ga–Se glasses, but among like tellurides it did worse than assuming none. Other temperatures are unchecked, and many such glasses soften or crystallise below 600 K.", "cautions": ["Some of these results are doubtful; see the notes after them."], "at_300_k_w_per_m_k": 0.227, "along_x_y_and_z_at_300_k_w_per_m_k": [0.177, 0.192, 0.313], "by_temperature_w_per_m_k": {"100 K": 0.18, "150 K": 0.203, "200 K": 0.216, "250 K": 0.223, "300 K": 0.227, "400 K": 0.232, "500 K": 0.235, "600 K": 0.236}, "notes_on_the_results": {"cautions": ["In this cell, some interpolated modes away from Γ are imaginary, and are left out."]}}, "dielectric_response": {"method": "Perturbation theory in r²SCAN+rVV10 by our DFT code, on one shifted k-point, with the ions' part from the harmonic modes at Γ. One soft mode can dominate that part in a cell.", "known_error": "These weren't checked against measurements, and defect levels in a quenched cell's gap can inflate them. In 99 chalcogenide cells the electronic constant was a median 6% above that of a method in VASP, and the static one 9%.", "electronic_dielectric_constant": 5.35, "static_dielectric_constant": 8.22, "mean_born_charges_e": {"Ge": 2.53, "S": -1.46, "Se": -1.26}}, "run_times": ["r²SCAN+rVV10 relaxation, perturbation theory with a field and Allen–Feldman sums in our DFT code (100 atoms): 764 s on 16 vCPUs (AMD EPYC)."]}